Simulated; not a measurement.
{"formula": "Mg2Sn3O8", "space_group": "C2/m", "property": "effective masses", "method": {"name": "r²SCAN without spin–orbit coupling or phonons, as the bare bands' conductivity masses, averaged over each edge's carriers at 300 K", "program": "The DFT code and BoltzTraP2 26.3.1", "known_error": "In our tests against HSE06 with spin–orbit coupling, r²SCAN's mean masses were 8% off for the electrons of 12 semiconductors and 13% off for the holes of nine, which were mostly too light."}, "notes": ["A carrier's mass is the harmonic mean over directions.", "The distance to the next band is the least at one k-point, among the states within 0.1 eV of the edge.", "Coordinates of k are in the reciprocal axes of the conventional cell.", "The remaining notes are on the crystal's structure and ground state.", "The gap in r²SCAN is typically 20 to 30% too narrow, by our tests."], "caution": "Some of these results are doubtful; see the notes after them.", "structure": {"cell": {"a": 10.017, "b": 6.127, "c": 5.353, "beta": 100.27}, "sites": [["Mg", "4i", 0.2951, 0, 0.9226], ["Sn", "2a", 0, 0, 0], ["Sn", "4h", 0, 0.2576, 0.5], ["O", "4i", 0.1046, 0, 0.364], ["O", "4i", 0.3946, 0, 0.6333], ["O", "8j", 0.124, 0.2271, 0.8625]], "relaxed_in": "r²SCAN", "starting_structure": "a calculated one from the Materials Project"}, "values": {"electron_mass_mₑ": 0.33, "electron_masses_by_direction_mₑ": {"at 4° from the normal to the bc plane": 0.37, "across that direction": 0.31}, "electron_density_of_states_mass_mₑ": 0.32, "effective_density_of_conduction_states_at_300_K_per_cm3": 4.6e+18, "conduction_bottom_at": "Γ", "distance_to_the_next_conduction_band_eV": 3.8, "hole_mass_mₑ": 2.7, "hole_masses_by_direction_mₑ": {"along [101]": 1.1, "along b": 7.9, "at 20° from c": 34}, "hole_density_of_states_mass_mₑ": 12, "effective_density_of_valence_states_at_300_K_per_cm3": 1e+21, "valence_top_at": "near k = (0.76, 0.35, 0.22)", "distance_to_the_next_valence_band_eV": 0.0}, "ground_state": {"method": "r²SCAN", "program": "dft", "energy_above_hull_meV_per_atom": 90, "magnetic_order": "none"}, "notes_on_the_results": {"notes": ["HSE06 puts the valence top at zone-boundary point k = (0.5, 0.5, −0.5), so the holes' masses may differ from these.", "The remaining notes are on the crystal's structure and ground state.", "Another structure of this formula, one from the Materials Project in space group P6_3mc, lies 24 meV per atom below the crystal."]}, "run_times": {"this_property": ["r²SCAN single point with band energies, 5 runs (13 atoms, 60 k-points): from 7 s (bands at 95 k-points) to 13 s (bands at 320 k-points) on 16 vCPUs (AMD EPYC), summing to 50 s.", "r²SCAN single point with band energies (13 atoms, 60 k-points, bands at 1 k-point): 8 s on 4 vCPUs (AMD EPYC).", "BoltzTraP2, band interpolation and Boltzmann transport (13 atoms, 5 bands, 606 irreducible k-points): 8 s on 4 vCPUs (AMD EPYC).", "Together these used 14 vCPU-minutes."]}}